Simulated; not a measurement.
{"formula": "Pt2SnBi2", "space_group": "P2_1/m", "property": "Bader charges", "method": {"name": "r²SCAN+rVV10, with Bader's analysis of the density", "program": "our DFT code", "known_error": "In our tests on over 100 crystals, our DFT code's and VASP's mean charges of an element differed by 0.01 e in the median, and by about 0.3 e at most, in perchlorates, where our DFT code's match a calculation with all the electrons."}, "notes": ["A Bader charge is not an oxidation state: in a salt it's usually smaller, and in an alloy it also counts how the atoms share the space.", "Our own script averages the atoms' charges, and gives any maximum of the density on a bond between two like atoms of a non-metal or metalloid to those atoms.", "Electrons between the atoms, as in an electride, count as an atom's unless the density has a maximum there.", "The values leave out spin–orbit coupling."], "structure": {"cell": {"a": 6.827, "b": 4.087, "c": 9.05, "beta": 99.42}, "sites": [["Pt", "2e", 0.1492, 0.25, 0.1883], ["Pt", "2e", 0.2678, 0.25, 0.5074], ["Sn", "2e", 0.9511, 0.25, 0.6448], ["Bi", "2e", 0.5548, 0.25, 0.3134], ["Bi", "2e", 0.7867, 0.25, 1.0079]], "relaxed_in": "r²SCAN+rVV10", "starting_structure": "a calculated one from the Alexandria database"}, "values": {"mean_charges_e": {"Pt": -0.93, "Sn": 0.87, "Bi": 0.5}, "mean_basin_volumes_Å3": {"Pt": 23.4, "Sn": 19.8, "Bi": 29.0}}, "ground_state": {"method": "r²SCAN+rVV10", "program": "our DFT code", "energy_above_hull_meV_per_atom": 72, "magnetic_order": "none"}, "run_times": {"this_property": ["Our DFT code, r²SCAN+rVV10 single point with Bader charges (10 atoms, 336 k-points): 19 s on 16 vCPUs (AMD EPYC)."]}}